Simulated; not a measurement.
{"formula": "Ho(OH)3", "space_group": "P6_3/m", "property": "Bader charges", "method": {"name": "r²SCAN, with Bader's analysis of the density", "program": "our DFT code", "known_error": "In our tests on ten compounds of lanthanides with 4f in the core, our DFT code's charge on the lanthanide was 0.03 to 0.08 e higher than VASP's, and no other element's differed by more."}, "notes": ["A Bader charge is not an oxidation state: in a salt it's usually smaller, and in an alloy it also counts how the atoms share the space.", "Our own script averages the atoms' charges, and gives any maximum of the density on a bond between two like atoms of a non-metal or metalloid to those atoms.", "The remaining notes are on the crystal's structure and ground state.", "Ho is calculated as trivalent, with its 4f electrons held in the core, so their moment and levels are left out. Its PAW file is pslibrary's, regenerated with an added f projector that was set by agreement with VASP.", "The gap in r²SCAN is usually too narrow, but the 4f levels that are left out, above all Pr's and Tb's, can really lie inside a wide gap, and make the real one narrower still."], "caution": "The crystal's structure or ground state is in some doubt; see the notes after the results.", "values": {"mean_charges_e": {"Ho": 2.27, "O": -1.3, "H": 0.55}, "mean_basin_volumes_Å3": {"Ho": 12.2, "O": 12.8, "H": 2.7}}, "structure": {"cell": {"a": 6.231, "c": 3.501}, "sites": [["Ho", "2c", "1/3", "2/3", 0.25], ["O", "6h", 0.396, 0.0842, 0.25], ["H", "6h", 0.2764, 0.1389, 0.25]], "relaxed_in": "r²SCAN", "starting_structure": "a measured one from the Crystallography Open Database"}, "ground_state": {"method": "r²SCAN", "program": "our DFT code", "energy_above_hull_meV_per_atom": 0, "magnetic_order_without_4f_moments": "none"}, "notes_on_the_results": {"notes": ["The remaining notes are on the crystal's structure and ground state.", "Learned potentials relaxed some other structures of this formula and put them higher, and DFT didn't calculate them, so one may still be lower."]}, "run_times": {"this_property": ["Our DFT code, r²SCAN single point with Bader charges (14 atoms, 396 k-points): 17 s on 4 vCPUs (AMD EPYC)."]}}